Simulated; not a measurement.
{"formula": "Ta8Ru", "space_group": "I4/mmm", "property": "relaxed structure and formation energy", "method": {"name": "r²SCAN", "program": "dft", "known_error": "On alloys and other crystals with few anions or none in our tests, it missed measured formation enthalpies by 0.05 eV per atom and volumes by 1.5% on average. Its competing phases and elements may have used any of our builds. Put on one zero, their energies agreed within 0.13 meV per atom in nine of ten, but about one magnetic run in fifty ended in another state."}, "notes": ["A learned potential took the relaxation's first steps, and DFT finished it. No distortion of lower symmetry was looked for, except any that an order of spins or orbitals brings, so the crystal may be unstable against one.", "The values with spin–orbit coupling rest on a further run, with no atom moved. All the others leave it out.", "The hull is built from a list of measured and predicted phases of these elements, in the same method. Most of those were relaxed by a learned potential and then loosely by DFT, which in a few left the potential's cell as it was.", "In our tests the cohesive energies of 22 transition metals missed by 0.4 eV per atom on average, and a compound carries its elements' errors in proportion.", "The states at the Fermi level are averaged over about 0.1 eV.", "A label such as Ta1 counts that element's sites, in the structure's order.", "The formation energy is relative to bcc Ta and hcp Ru.", "Our list of phases has no other structure of this formula, so none was compared."], "values": {"formation_energy_eV_per_atom": -0.148, "energy_above_hull_meV_per_atom": 8, "cohesive_energy_eV_per_atom": 7.92, "band_gap_eV": 0.0, "states_at_fermi_level_per_eV_per_atom": 0.93, "unenhanced_sommerfeld_coefficient_mJ_per_K2_per_mol_of_atoms": 2.18, "density_g_per_cm3": 16.38, "volume_Å3_per_atom": 17.45, "magnetic_order": "none", "formation_energy_with_spin_orbit_eV_per_atom": -0.152, "band_gap_with_spin_orbit_eV": 0.0, "states_at_fermi_level_with_spin_orbit_per_eV_per_atom": 0.95, "dimensions_of_bonding": 3, "is_polar": false, "nearest_neighbours_Å": {"Ta–Ru": 2.79, "Ta–Ta": 2.83}, "neighbours": {"Ta1": "2 Ru at 2.79 Å and 12 Ta at 2.83 to 3.32 Å", "Ta2": "13 Ta (8 at 2.83 and 5 at 3.24 to 3.32 Å) and 1 Ru at 3.28 Å", "Ru": "12 Ta (8 at 2.79 and 4 at 3.28 Å) and 2 Ru at 3.24 Å"}, "lowest_mixture_of_other_formulas": [{"formula": "Ta5Ru", "space_group": "C2/m", "share_of_atoms": 0.667, "formation_energy_eV_per_atom": -0.229, "structure_is_from": "Alexandria"}, {"formula": "Ta", "space_group": "P-42_1m", "share_of_atoms": 0.333, "formation_energy_eV_per_atom": -0.01, "lies_below_the_elements_reference": true, "structure_is_from": "the Materials Project"}], "energy_above_that_mixture_meV_per_atom": 8}, "structure": {"cell": {"a": 9.84, "c": 3.243}, "sites": [["Ta", "8h", 0.3369, 0.3369, 0], ["Ta", "8i", 0.3336, 0, 0], ["Ru", "2a", 0, 0, 0]], "relaxed_in": "r²SCAN", "before_relaxation": {"source": "a calculated one from the Alexandria database", "space_group": "I4/mmm", "cell": {"a": 9.879, "c": 3.259}, "sites": [["Ta", "8h", 0.3367, 0.3367, 0], ["Ta", "8i", 0.3329, 0, 0], ["Ru", "2a", 0, 0, 0]]}}, "notes_on_the_results": {"notes": ["The relaxed crystal is itself among the listed phases, one from Alexandria.", "No lower state came from starting with parallel or opposed spins."]}, "run_times": {"relaxation_and_ground_state": ["The learned potential PET-MAD, first guess at the structure, which DFT may not use (9 atoms): 27 s on 4 vCPUs (AMD EPYC).", "r²SCAN single point, 11 runs (9 atoms): from 9 s (375 k-points, light settings) to 17 s (375 k-points, spin-polarised, light settings) on 4 vCPUs, summing to 2.5 min.", "r²SCAN single point, 8 runs (spin-polarised, light settings): from 9 s (18 atoms, 160 k-points) to 18 s (9 atoms, 375 k-points) on 16 vCPUs (AMD EPYC), summing to 99 s.", "r²SCAN relaxation (9 atoms, 375 k-points, 6 steps): 11 s on 16 vCPUs (AMD EPYC).", "r²SCAN single point with band energies (9 atoms, 375 k-points, bands at 134 k-points): 7 s on 16 vCPUs (AMD EPYC).", "r²SCAN single point with density of states (9 atoms, 135 k-points, 1,080-point k-mesh for the density of states): 36 s on 4 vCPUs (Intel Xeon).", "r²SCAN+SOC single point with density of states (9 atoms, 135 k-points, 1,080-point k-mesh for the density of states): 16 s on 16 vCPUs (AMD EPYC).", "Together these used 50 vCPU-minutes."]}}